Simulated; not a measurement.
{"formula": "CsK2Au3Bi2", "space_group": "R-3m", "property": "band gap under pressure", "method": {"name": "r²SCAN+rVV10, from cells of slightly less and more volume with the shape and atoms relaxed, at 0 K", "program": "dft", "known_error": "In our tests of r²SCAN on nine mostly stiff crystals without moments, the gap's dE/d ln V was on average 1.0 eV from the measured one and its dE/dP 7 meV per GPa, though a soft crystal's error per GPa can be many times that."}, "notes": ["The remaining notes are on the crystal's structure and ground state.", "The ground state's two gaps alone don't show whether spin–orbit coupling has inverted the bands.", "Without spin–orbit coupling, the gap in r²SCAN+rVV10 of a compound of Pb, Bi or Po can be far wider than the real one, as it is in PbTe and Bi₂Te₃.", "With spin–orbit coupling a gap in r²SCAN+rVV10 is usually too narrow, unless the bands are inverted, so it needn't be nearer the real one than the gap without."], "caution": "Some of these results are doubtful; see the notes after them.", "structure": {"cell": {"a": 6.317, "c": 22.154}, "sites": [["Cs", "3a", 0, 0, 0], ["K", "6c", 0, 0, 0.4233], ["Au", "9d", 0.5, 0, 0.5], ["Bi", "6c", 0, 0, 0.26]], "relaxed_in": "r²SCAN+rVV10", "starting_structure": "a calculated one from the Open Quantum Materials Database"}, "values": {"gap_slope_with_pressure_meV_per_GPa": -102, "gap_slope_with_log_volume_eV": 2.3, "least_direct_gap_slope_with_log_volume_eV": null, "hydrostatic_bulk_modulus_GPa": 22.5}, "ground_state": {"method": "r²SCAN+rVV10", "program": "dft", "energy_above_hull_meV_per_atom": 0, "band_gap_eV": 0.98, "band_gap_with_spin_orbit_eV": 0.72, "magnetic_order": "none"}, "notes_on_the_results": {"notes": ["With 2% less and more volume (steps of 0.02 in ln V), and the shape and atoms relaxed, the pressure changes by +0.48 and −0.42 GPa, which is a bulk modulus of 22.5 GPa. Each 1% of volume changes a by 0.37% and c by 0.26%.", "The r²SCAN+rVV10 gap changes by −47 meV when squeezed and by +45 meV when stretched, so dE/d ln V is 2.30 eV and dE/dP is −102.1 meV per GPa.", "The least direct gap changes by −96 meV when squeezed and by +37 meV when stretched. Those make no single slope. The squeezed side alone gives a dE/d ln V of 4.78 eV and the stretched side 1.83, and neither counts as a result.", "Spin–orbit coupling may invert the bands, and these values, which leave it out, could then be far off."]}, "run_times": {"this_property": ["r²SCAN+rVV10 relaxation in a fixed cell, 5 runs (8 atoms, 196 k-points): from 8 s to 12 s (both of those: 4 steps) on 16 vCPUs (Intel Xeon), summing to 51 s.", "r²SCAN+rVV10 single point with band energies, 3 runs (8 atoms, bands at 28 k-points): from 9 s (36 k-points) to 13 s (108 k-points) on 4 vCPUs (Intel Xeon), summing to 34 s.", "Together these used 16 vCPU-minutes."]}}